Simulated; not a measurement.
{"material": "amorphous Si₆₃Al₃₂Ca₅ oxide", "family": "silicate glasses and oxynitrides", "design": {"base": "Si", "second": "Al", "second_percent": 32, "third": "Ca", "third_percent": 5, "fourth": null, "fourth_percent": 0, "nitrogen": 0}, "nominal_atomic_percent": {"Al": 11.47, "Ca": 1.79, "O": 64.16, "Si": 22.58}, "method": "One cell of this glass, which learned potentials quenched from the melt and DFT then relaxed. One cell's values scatter about the glass's. Springs kept the hot anions from pairing. So fast a quench leaves more disorder than a real glass has, and the composition may really crystallise or unmix. VASP then calculated the cells in r²SCAN+rVV10 at one k-point, without spin. A cell counts as relaxed if no force is over 0.15 eV/Å. A learned potential proposes how the ions follow a strain or a field, and directions in which it slides are pinned. That can leave one cell's modulus a fifth too high. The moduli are Voigt's averages, an upper bound. Neighbours are counted within 1.32 times the cation's usual distance to its three nearest anions, and their means are over the cations. The mean bond length averages each kind of bond's median. The formation energy is from the elements' crystals and molecules, whose runs had their own cutoff and k-meshes, with no correction. The electrons' responses are plain r²SCAN's. The spectrum is of independent electrons on a finer mesh, with the empty bands raised by HSE06's shift. Tauc's line is fitted where α is 30,000 to 200,000 per cm, and no gap is given where it ends well below the cells' lowest transitions. The index is at 633 nm, from ε∞ in a finite field, with that spectrum's dispersion.", "check_against_measurements": {"summary": "Against measurements on dense films and bulk glasses of oxides and oxynitrides, this method's mean error, and its root-mean-square error in a change, were: density 1% low and 5% (45 cases); Young's modulus 18% low and 21% (29 cases); index 1% high and 3% (34 cases); dielectric constant κ 3% low and 37% (76 cases); Tauc gap 13% low and 23% (31 cases, and 1 with no value). Over amorphous materials of all sorts, they were 1% high and 2% for 50 bond lengths, and 1% high and 13% for 53 coordination numbers. No formation energy or thermal conductivity was compared.", "properties": {"density": {"bar": "met", "least_change_taken_as_resolved": "12%"}, "Young's modulus": {"bar": "missed, with an error in a change of 21% (23% among films), against a bar of 11% and 64% for predicting no change", "least_change_taken_as_resolved": "26%"}, "refractive index": {"bar": "missed, with an error in a change of 4.1% among films, against a bar of 3.5% and 19% for predicting no change", "least_change_taken_as_resolved": "7%"}, "dielectric constant κ": {"bar": "missed, with an error in a change of 37% (45% among films), against a bar of 15% and 90% for predicting no change", "least_change_taken_as_resolved": "45%"}, "Tauc gap": {"bar": "missed, with an error in a change of 23%, against a bar of 9% and 39% for predicting no change", "least_change_taken_as_resolved": "26%"}, "mean bond length": {"bar": "missed, with an error in a change of 2.7% among films, against a bar of 2% and 22% for predicting no change", "least_change_taken_as_resolved": "4%"}, "mean coordination number": {"bar": "missed, with an error in a change of 13% (15% among films), against a bar of 10% and 69% for predicting no change", "least_change_taken_as_resolved": "17%"}}}, "atoms_in_the_cell": {"Al": 10, "Ca": 2, "O": 63, "Si": 23}, "density_g_per_cm3": 2.274, "youngs_modulus_gpa": 63.702, "mean_coordination": 4.086, "mean_bond_length_angstrom": 1.724, "formation_energy_ev_per_atom": -3.026, "static_dielectric_constant": 4.68, "refractive_index": 1.485, "tauc_gap_ev": 6.743, "bulk_modulus_gpa": 39.832, "shear_modulus_gpa": 25.823, "electronic_dielectric_constant": 2.181, "hse06_gap_between_levels_at_gamma_ev": 6.046, "failures": [], "structure_from_the_learned_potential": {"cubic_cell_side_angstrom": 11.374, "positions_angstrom": {"Al": [[4.506, 10.515, 6.855], [10.263, 10.237, 7.476], [10.556, 4.869, 6.678], [1.535, 3.417, 0.176], [4.644, 4.588, 4.768], [2.702, 0.328, 3.106], [6.575, 2.387, 8.532], [4.898, 5.32, 2.092], [9.818, 2.784, 0.391], [8.513, 7.278, 10.605]], "Ca": [[7.491, 9.91, 8.998], [11.03, 0.328, 2.654]], "O": [[7.168, 1.024, 9.482], [8.313, 9.389, 2.377], [9.379, 4.453, 9.787], [1.641, 3.726, 4.431], [4.452, 6.512, 0.982], [5.713, 4.132, 1.201], [8.01, 8.833, 11.213], [8.538, 10.384, 6.907], [5.744, 8.579, 2.7], [7.722, 4.773, 5.435], [2.909, 10.418, 6.117], [3.258, 1.95, 3.221], [10.064, 6.622, 11.116], [10.207, 1.36, 10.928], [7.194, 2.392, 6.751], [10.048, 10.397, 0.646], [10.493, 8.528, 7.466], [2.257, 7.069, 10.923], [9.826, 2.423, 2.149], [10.702, 5.007, 4.922], [5.003, 2.283, 7.818], [4.281, 8.544, 10.493], [3.573, 8.045, 4.071], [1.613, 3.547, 1.869], [7.237, 2.285, 2.45], [4.103, 10.433, 8.551], [3.709, 4.545, 3.2], [2.55, 4.494, 10.712], [1.523, 6.432, 4.203], [5.768, 10.572, 10.545], [1.645, 0.198, 1.638], [3.966, 10.542, 3.183], [7.723, 11.347, 0.562], [5.872, 5.46, 3.711], [7.228, 9.549, 4.634], [8.111, 7.864, 6.406], [3.781, 5.255, 6.08], [5.83, 1.73, 0.267], [0.196, 10.896, 6.54], [6.064, 9.522, 7.01], [0.747, 10.882, 10.596], [11.116, 4.012, 0.078], [9.747, 6.044, 7.544], [8.349, 4.583, 2.954], [3.269, 8.676, 1.536], [6.833, 3.891, 9.275], [1.32, 0.133, 4.232], [5.263, 0.471, 5.966], [0.512, 5.592, 9.505], [9.872, 10.69, 9.215], [1.139, 9.027, 4.8], [8.73, 2.469, 4.585], [1.803, 1.845, 10.967], [8.412, 7.797, 8.941], [2.883, 5.95, 8.53], [7.808, 7.097, 3.665], [2.47, 7.456, 6.42], [9.605, 3.428, 6.89], [7.439, 5.938, 10.893], [1.156, 5.168, 6.564], [8.027, 3.341, 0.208], [3.3, 10.99, 11.038], [5.237, 3.042, 5.142]], "Si": [[2.541, 3.353, 3.12], [7.827, 4.526, 10.307], [8.486, 9.939, 0.874], [5.477, 1.993, 6.306], [10.626, 5.289, 10.457], [1.908, 0.324, 0.019], [2.093, 5.793, 9.933], [7.465, 9.356, 6.209], [0.912, 5.092, 4.853], [4.151, 8.999, 2.872], [1.411, 10.498, 5.552], [8.336, 3.295, 5.943], [4.248, 10.115, 10.081], [2.172, 7.799, 4.858], [10.545, 11.196, 10.59], [2.642, 5.945, 6.957], [3.576, 7.666, 0.301], [7.236, 8.608, 3.339], [6.609, 2.871, 1.093], [7.514, 5.535, 3.989], [6.591, 0.522, 10.912], [8.585, 2.965, 3.065], [9.245, 7.54, 7.56]]}}, "structure_relaxed_by_dft": {"cubic_cell_side_angstrom": 11.353, "positions_angstrom": {"Al": [[4.507, 10.489, 6.836], [10.242, 10.219, 7.474], [10.557, 4.851, 6.681], [1.533, 3.412, 0.162], [4.643, 4.581, 4.756], [2.691, 0.334, 3.093], [6.534, 2.393, 8.518], [4.894, 5.319, 2.093], [9.803, 2.776, 0.395], [8.494, 7.269, 10.591]], "Ca": [[7.47, 9.895, 8.982], [11.0, 0.297, 2.654]], "O": [[7.132, 1.027, 9.46], [8.304, 9.384, 2.367], [9.349, 4.451, 9.78], [1.634, 3.724, 4.417], [4.443, 6.501, 0.976], [5.712, 4.131, 1.212], [7.992, 8.828, 11.186], [8.52, 10.355, 6.898], [5.735, 8.566, 2.68], [7.719, 4.768, 5.432], [2.908, 10.4, 6.103], [3.25, 1.952, 3.207], [10.043, 6.619, 11.103], [10.202, 1.359, 10.908], [7.175, 2.398, 6.749], [10.04, 10.376, 0.64], [10.475, 8.514, 7.455], [2.237, 7.061, 10.908], [9.808, 2.4, 2.148], [10.666, 4.994, 4.919], [4.97, 2.276, 7.789], [4.27, 8.518, 10.463], [3.567, 8.037, 4.058], [1.608, 3.557, 1.854], [7.22, 2.266, 2.466], [4.117, 10.424, 8.533], [3.704, 4.544, 3.194], [2.556, 4.486, 10.681], [1.506, 6.433, 4.189], [5.761, 10.54, 10.548], [1.631, 0.191, 1.632], [3.96, 10.535, 3.173], [7.719, 11.343, 0.556], [5.87, 5.454, 3.706], [7.22, 9.531, 4.62], [8.104, 7.836, 6.386], [3.776, 5.244, 6.064], [5.801, 1.723, 0.283], [0.196, 10.882, 6.538], [6.046, 9.48, 6.994], [0.754, 10.851, 10.556], [11.098, 4.001, 0.076], [9.74, 6.024, 7.543], [8.344, 4.568, 2.947], [3.256, 8.667, 1.527], [6.804, 3.882, 9.277], [1.313, 0.142, 4.222], [5.279, 0.453, 5.949], [0.508, 5.579, 9.484], [9.84, 10.665, 9.201], [1.127, 9.022, 4.784], [8.72, 2.461, 4.593], [1.81, 1.84, 10.939], [8.389, 7.779, 8.927], [2.879, 5.955, 8.513], [7.808, 7.088, 3.64], [2.462, 7.45, 6.403], [9.603, 3.414, 6.898], [7.422, 5.933, 10.903], [1.15, 5.162, 6.548], [8.01, 3.32, 0.217], [3.303, 10.965, 11.023], [5.232, 3.031, 5.115]], "Si": [[2.535, 3.358, 3.107], [7.799, 4.518, 10.308], [8.475, 9.931, 0.866], [5.47, 1.982, 6.281], [10.603, 5.282, 10.444], [1.906, 0.317, 0.013], [2.087, 5.787, 9.912], [7.45, 9.325, 6.195], [0.898, 5.088, 4.833], [4.144, 8.991, 2.859], [1.407, 10.49, 5.544], [8.331, 3.292, 5.951], [4.248, 10.09, 10.063], [2.165, 7.794, 4.842], [10.533, 11.175, 10.565], [2.638, 5.937, 6.942], [3.564, 7.651, 0.297], [7.227, 8.595, 3.322], [6.593, 2.859, 1.109], [7.514, 5.527, 3.983], [6.569, 0.526, 10.897], [8.574, 2.948, 3.07], [9.23, 7.517, 7.551]]}}, "run_times": ["melt and quench on the learned potential PET-MAD-S 1.6 (with VASP's single points, to correct its pressure), 6 runs (98 to 103 atoms): 6,638 to 7,447 s each on 4 vCPUs (AMD EPYC).", "r²SCAN+rVV10 relaxation in VASP, 6 runs (98 to 103 atoms): 307 to 793 s each on 16 vCPUs (AMD EPYC, Intel Xeon).", "r²SCAN response to a field in VASP, 4 runs (98 to 103 atoms): 1,073 to 1,875 s each on 16 vCPUs (AMD EPYC).", "r²SCAN+rVV10 force constants in VASP, 4 runs (98 to 103 atoms): 464 to 799 s each on 16 vCPUs (AMD EPYC).", "r²SCAN+rVV10 elastic constants in VASP, 6 runs (98 to 103 atoms): 690 to 1,431 s each on 16 vCPUs (AMD EPYC, Intel Xeon).", "HSE06 levels in VASP, 4 runs (98 to 103 atoms): 157 to 206 s each on 16 vCPUs (AMD EPYC).", "r²SCAN optical spectrum in VASP, 4 runs (98 to 103 atoms): 373 to 742 s each on 16 vCPUs (AMD EPYC, Intel Xeon)."]}